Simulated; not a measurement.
{"series": "A molecule parts over two of the surface's atoms (the etchant: HF; the proton's relay: none; the surface: bare bixbyite In₂O₃(111); the atoms to which its halves are drawn: In and O; the earlier steps' gas: HF)", "what_changes": "the number of earlier steps on that atom", "about": "These values are gathered from the members' own records, and the series may have further members that aren't given here. A pair of members is compared in the methods that have both. The methods disagree on it if two put it in opposite orders, each by more than any stated margin, and it's otherwise too close to tell if one is within that margin. Signs are counted likewise. A percentage is null where the mean size is within the margin. Agreement between methods doesn't show that they're right.", "quantities": [{"quantity": "the largest rise on the whole way from the reactants to the products, any desorption included, in eV", "methods_and_checks": ["Plane-wave PAW DFT on slabs in VASP 6.6.1, with no zero-point terms. A learned potential proposed the structures, r²SCAN+rVV10 converged them, and any other method is a single point on those. This sort of step hasn't been checked against measurements. Where 17 saddles from the same search were set against experiments, mostly for small molecules on silicon and metals, r²SCAN+rVV10's energy from the gas was off by 0.38 eV on average (70% of their mean size), and too low in 16. These checks, and any counts of repeated searches, are from calculations in our DFT code, another code. The quickest 26 of 28 steps that were searched afresh in both codes had the same sort of outcome, though in one a search found only a part of the path. Their r²SCAN+rVV10 barriers and other energies differed by a mean 0.018 eV (under 2%), and by at most 0.05 eV but for two reaction energies (0.13 and 0.28 eV), whose searches probably found different products. The other 2 weren't compared. RPBE has no dispersion term, so can put a state that dispersion binds, as it does a large adsorbed molecule, far too high. The methods' agreement is therefore also counted without it."]}, {"quantity": "the reaction energy, in eV", "methods_and_checks": ["Plane-wave PAW DFT on slabs in VASP 6.6.1, with no zero-point terms. A learned potential proposed the structures, r²SCAN+rVV10 converged them, and any other method is a single point on those. This sort of step hasn't been checked against measurements. Where 17 saddles from the same search were set against experiments, mostly for small molecules on silicon and metals, r²SCAN+rVV10's energy from the gas was off by 0.38 eV on average (70% of their mean size), and too low in 16. These checks, and any counts of repeated searches, are from calculations in our DFT code, another code. The quickest 26 of 28 steps that were searched afresh in both codes had the same sort of outcome, though in one a search found only a part of the path. Their r²SCAN+rVV10 barriers and other energies differed by a mean 0.018 eV (under 2%), and by at most 0.05 eV but for two reaction energies (0.13 and 0.28 eV), whose searches probably found different products. The other 2 weren't compared. RPBE has no dispersion term, so can put a state that dispersion binds, as it does a large adsorbed molecule, far too high. The methods' agreement is therefore also counted without it."], "members": [{"member": "0", "note": "Its path ends as F (on 2 In) + H (on 1 O).", "r²SCAN+rVV10": -2.16, "HSE06-D3(BJ)": -1.96, "rev-vdW-DF2": -1.86, "RPBE": -1.47}, {"member": "1", "note": "Its path ends as *InF–F + H (on 1 O).", "r²SCAN+rVV10": -1.27, "HSE06-D3(BJ)": -1.18, "rev-vdW-DF2": -1.0, "RPBE": -0.59}, {"member": "2", "note": "Its own record lists a doubt. Its path ends as *InF₂–F + H (on 1 O), where F125 is shared with In99 and In106. It's to the lowest product found, which is at another bond or site than the path. The path's own is -0.27 eV in r²SCAN+rVV10. The lowest product also has In99–F123 formed, and O83–In103 parted, which its energy includes. In the lowest product H126 lies 1.9 Å under In103, where it may not get directly from the gas.", "r²SCAN+rVV10": -0.78, "HSE06-D3(BJ)": -0.66, "rev-vdW-DF2": -0.48, "RPBE": -0.1}], "agreement": {"margin": 0.03, "all methods but RPBE": {"on_each_member's_sign": {"agree": 3, "disagree": 0}, "on_each_pair's_order": {"agree": 3, "disagree": 0}}, "all methods": {"on_each_member's_sign": {"agree": 3, "disagree": 0}, "on_each_pair's_order": {"agree": 3, "disagree": 0}}, "HSE06-D3(BJ) against r²SCAN+rVV10": {"on_each_member's_sign": {"agree": 3, "disagree": 0}, "on_each_pair's_order": {"agree": 3, "disagree": 0}, "mean_difference": 0.137, "mean_absolute_difference_as_percent_of_the_mean_size": 9.7, "mean_absolute_difference_in_changes_between_members_as_percent_of_their_mean_size": 8.0}, "rev-vdW-DF2 against r²SCAN+rVV10": {"on_each_member's_sign": {"agree": 3, "disagree": 0}, "on_each_pair's_order": {"agree": 3, "disagree": 0}, "mean_difference": 0.29, "mean_absolute_difference_as_percent_of_the_mean_size": 20.7, "mean_absolute_difference_in_changes_between_members_as_percent_of_their_mean_size": 2.2}, "RPBE against r²SCAN+rVV10": {"on_each_member's_sign": {"agree": 3, "disagree": 0}, "on_each_pair's_order": {"agree": 3, "disagree": 0}, "mean_difference": 0.683, "mean_absolute_difference_as_percent_of_the_mean_size": 48.7, "mean_absolute_difference_in_changes_between_members_as_percent_of_their_mean_size": 0.7}}}, {"quantity": "the adsorption energy, in eV", "methods_and_checks": ["Plane-wave PAW DFT on slabs in VASP 6.6.1, with no zero-point terms. A learned potential proposed the structures, r²SCAN+rVV10 converged them, and any other method is a single point on those. This sort of step hasn't been checked against measurements. Where 17 saddles from the same search were set against experiments, mostly for small molecules on silicon and metals, r²SCAN+rVV10's energy from the gas was off by 0.38 eV on average (70% of their mean size), and too low in 16. These checks, and any counts of repeated searches, are from calculations in our DFT code, another code. The quickest 26 of 28 steps that were searched afresh in both codes had the same sort of outcome, though in one a search found only a part of the path. Their r²SCAN+rVV10 barriers and other energies differed by a mean 0.018 eV (under 2%), and by at most 0.05 eV but for two reaction energies (0.13 and 0.28 eV), whose searches probably found different products. The other 2 weren't compared. RPBE has no dispersion term, so can put a state that dispersion binds, as it does a large adsorbed molecule, far too high. The methods' agreement is therefore also counted without it."], "members": [{"member": "1", "r²SCAN+rVV10": -1.17, "HSE06-D3(BJ)": -1.13, "rev-vdW-DF2": -0.98, "RPBE": -0.57}, {"member": "2", "note": "Its own record lists a doubt. In its path's product the new halogen lies nearer to a second cation, In99.", "r²SCAN+rVV10": -1.24, "HSE06-D3(BJ)": -1.21, "rev-vdW-DF2": -1.04, "RPBE": -0.65}], "agreement": {"margin": 0.03, "all methods but RPBE": {"on_each_member's_sign": {"agree": 2, "disagree": 0}, "on_each_pair's_order": {"agree": 1, "disagree": 0}}, "all methods": {"on_each_member's_sign": {"agree": 2, "disagree": 0}, "on_each_pair's_order": {"agree": 1, "disagree": 0}}, "HSE06-D3(BJ) against r²SCAN+rVV10": {"on_each_member's_sign": {"agree": 2, "disagree": 0}, "on_each_pair's_order": {"agree": 1, "disagree": 0}, "mean_difference": 0.035, "mean_absolute_difference_as_percent_of_the_mean_size": 2.9, "mean_absolute_difference_in_changes_between_members_as_percent_of_their_mean_size": 14.3}, "rev-vdW-DF2 against r²SCAN+rVV10": {"on_each_member's_sign": {"agree": 2, "disagree": 0}, "on_each_pair's_order": {"agree": 1, "disagree": 0}, "mean_difference": 0.195, "mean_absolute_difference_as_percent_of_the_mean_size": 16.2, "mean_absolute_difference_in_changes_between_members_as_percent_of_their_mean_size": 14.3}, "RPBE against r²SCAN+rVV10": {"on_each_member's_sign": {"agree": 2, "disagree": 0}, "on_each_pair's_order": {"agree": 1, "disagree": 0}, "mean_difference": 0.595, "mean_absolute_difference_as_percent_of_the_mean_size": 49.4, "mean_absolute_difference_in_changes_between_members_as_percent_of_their_mean_size": 14.3}}}]}